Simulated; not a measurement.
{"formula": "Rb2H(BH4)", "space_group": "Imm2", "property": "relaxed structure and formation energy", "method": {"name": "r²SCAN", "program": "dft", "known_error": "On compounds other than oxides and halides in our tests, it missed measured formation enthalpies by 0.06 eV per atom and volumes by 1.6% on average. Its competing phases and elements may have used any of our builds. Put on one zero, their energies agreed within 0.13 meV per atom in nine of ten, but about one magnetic run in fifty ended in another state."}, "notes": ["A learned potential took the relaxation's first steps, and DFT finished it. No distortion of lower symmetry was looked for, except any that an order of spins or orbitals brings, so the crystal may be unstable against one.", "The hull is built from a list of measured and predicted phases of these elements, in the same method. Most of those were relaxed by a learned potential and then loosely by DFT, which in a few left the potential's cell as it was.", "The formation energy leaves out zero-point energy, which matters with so much hydrogen.", "A label such as H1 counts that element's sites, in the structure's order.", "The formation energy is relative to bcc Rb, α-rhombohedral B and H₂ molecules.", "Our list of phases has no other structure of this formula, so none was compared.", "The gap in r²SCAN is typically 20 to 30% too narrow, by our tests."], "structure": {"cell": {"a": 5.073, "b": 8.016, "c": 6.33}, "sites": [["Rb", "4d", 0, 0.229, 0], ["B", "2a", 0, 0, 0.4353], ["H", "2b", 0, 0.5, 0.3698], ["H", "4c", 0.1965, 0, 0.322], ["H", "4d", 0, 0.1247, 0.5452]], "relaxed_in": "r²SCAN", "before_relaxation": {"source": "a calculated one from the Alexandria database", "space_group": "Imm2", "cell": {"a": 5.028, "b": 8.098, "c": 6.55}, "sites": [["Rb", "4d", 0, 0.2291, 0], ["B", "2a", 0, 0, 0.4248], ["H", "2b", 0, 0.5, 0.3665], ["H", "4c", 0.1995, 0, 0.3148], ["H", "4d", 0, 0.1236, 0.5325]]}}, "values": {"formation_energy_eV_per_atom": -0.363, "energy_above_hull_meV_per_atom": 42, "cohesive_energy_eV_per_atom": 2.78, "band_gap_eV": 4.25, "gap_is_direct": true, "least_direct_gap_eV": 4.25, "density_g_per_cm3": 2.41, "volume_Å3_per_atom": 16.09, "magnetic_order": "none", "dimensions_of_bonding": 3, "is_polar": true, "nearest_neighbours_Å": {"B–H": 1.22, "Rb–H": 2.81}, "neighbours": {"Rb": "10 H at 2.81 to 3.24 Å", "B": "4 H (2 at 1.22 and 2 at 1.23 Å)", "H1": "6 Rb (2 at 3.19 and 4 at 3.24 Å)", "H2": "1 B at 1.23 Å and 4 Rb (2 at 2.89 and 2 at 2.92 Å)", "H3": "1 B at 1.22 Å and 3 Rb (2 at 2.81 and 1 at 3.00 Å)"}, "shortest_distances_of_other_pairs_Å": {"Rb–B": 3.31, "Rb–Rb": 3.67}, "lowest_mixture_of_other_formulas": [{"formula": "RbBH4", "space_group": "P4_2/nmc", "share_of_atoms": 0.75, "formation_energy_eV_per_atom": -0.454, "structure_is_by_analogy": true}, {"formula": "RbH", "space_group": "Fm-3m", "share_of_atoms": 0.25, "formation_energy_eV_per_atom": -0.257, "structure_is_from": "the Materials Project"}], "energy_above_that_mixture_meV_per_atom": 42}, "notes_on_the_results": {"notes": ["No moments survive from a start with parallel spins.", "The band gap is direct, at the zone-boundary point k = (0, 0.5, 0.5). The valence bands are as high at the zone-boundary point k = (0.5, 0.5, 0), to within 0.01 eV. Here k is in the reciprocal axes of the conventional cell."]}, "run_times": {"relaxation_and_ground_state": ["The learned potential PET-MAD, first guess at the structure, which DFT may not use (8 atoms): 11 s on 4 vCPUs (AMD EPYC).", "r²SCAN single point (8 atoms, 75 k-points, spin-polarised): 13 s on 4 vCPUs (Intel Xeon).", "r²SCAN relaxation (8 atoms, 75 k-points, 7 steps): 15 s on 4 vCPUs (Intel Xeon).", "r²SCAN relaxation (8 atoms, 384 k-points, 2 steps): 7 s on 16 vCPUs (Intel Xeon).", "r²SCAN single point with band energies, 3 runs (8 atoms, 72 k-points): from 12 s (bands at 10 k-points) to 19 s (bands at 94 k-points) on 4 vCPUs (Intel Xeon), summing to 45 s.", "Together these used 7.5 vCPU-minutes."]}}